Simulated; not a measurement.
{"formula": "MgV4S8", "space_group": "F-43m", "property": "band gap", "method": {"name": "HSE06, without phonons or spin–orbit coupling", "program": "dft", "known_error": "In our tests on 44 magnetic insulators of 3d metals, HSE06 missed the measured gap, mostly an edge of absorption, by 0.7 eV on average, and was usually too wide."}, "notes": ["HSE06 can open a false gap in a magnetic chalcogenide, pnictide or intermetallic compound of V, Cr, Fe, Co or Ni that is really a metal, or make a real gap far too wide: in one of our tests three times the measured one.", "The remaining notes are on the crystal's structure and ground state.", "r²SCAN can choose the wrong magnetic order, or give one to a crystal that really has none."], "caution": "The crystal's structure or ground state is in some doubt; see the notes after the results.", "structure": {"cell": {"a": 9.869}, "sites": [["Mg", "4a", 0, 0, 0], ["V", "16e", 0.3888, 0.3888, 0.3888], ["S", "16e", 0.1388, 0.1388, 0.1388], ["S", "16e", 0.6246, 0.6246, 0.6246]], "relaxed_in": "r²SCAN", "starting_structure": "a calculated one from the Materials Project"}, "values": {"band_gap_eV": 1.65, "gap_type": "direct", "valence_top_at": "Γ", "conduction_bottom_at": "Γ", "least_direct_gap_eV": 1.65}, "ground_state": {"method": "r²SCAN", "program": "dft", "energy_above_hull_meV_per_atom": 11, "band_gap_eV": 0.73, "magnetic_order": "ferromagnetic"}, "notes_on_the_results": {"notes": ["Both edges belong to the minority spin.", "The conduction bands are as low at W, to within 0.01 eV.", "The remaining notes are on the crystal's structure and ground state.", "Learned potentials relaxed some other structures of this formula and put them higher, and DFT didn't calculate them, so one may still be lower."]}, "run_times": {"this_property": ["HSE06 single point with band energies (13 atoms, 3×3×3 k-mesh, bands at 3 k-points, spin-polarised): 31 s on 16 vCPUs (AMD EPYC)."]}}